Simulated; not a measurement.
{"formula": "Sb2O3", "space_group": "Pccn", "property": "Bader charges", "method": {"name": "r²SCAN, with Bader's analysis of the density", "program": "our DFT code", "known_error": "In our tests on over 100 crystals, our DFT code's and VASP's mean charges of an element differed by 0.01 e in the median, and by about 0.3 e at most, in perchlorates, where our DFT code's match a calculation with all the electrons."}, "notes": ["A Bader charge is not an oxidation state: in a salt it's usually smaller, and in an alloy it also counts how the atoms share the space.", "Our own script averages the atoms' charges, and gives any maximum of the density on a bond between two like atoms of a non-metal or metalloid to those atoms.", "The values leave out spin–orbit coupling.", "The remaining notes are on the crystal's structure and ground state.", "The gap in r²SCAN is typically 20 to 30% too narrow, by our tests."], "caution": "The crystal's structure or ground state is in some doubt; see the notes after the results.", "structure": {"cell": {"a": 5.029, "b": 12.519, "c": 5.438}, "sites": [["Sb", "8e", 0.0465, 0.1274, 0.1786], ["O", "4c", 0.25, 0.25, 0.5247], ["O", "8e", 0.152, 0.0592, 0.8567]], "relaxed_in": "r²SCAN", "starting_structure": "a measured one from the Crystallography Open Database"}, "values": {"mean_charges_e": {"Sb": 1.94, "O": -1.3}, "mean_basin_volumes_Å3": {"Sb": 21.4, "O": 14.3}}, "ground_state": {"method": "r²SCAN", "program": "our DFT code", "energy_above_hull_meV_per_atom": 0, "magnetic_order": "none"}, "notes_on_the_results": {"notes": ["The remaining notes are on the crystal's structure and ground state.", "The crystal's relaxation moved far from the starting structure."]}, "run_times": {"this_property": ["Our DFT code, r²SCAN single point with Bader charges (20 atoms, 120 k-points): 28 s on 4 vCPUs (AMD EPYC)."]}}